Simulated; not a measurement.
{"formula": "Sc2Pt3Si2", "space_group": "Pbam", "property": "vacancy", "of": {"defect": "Sc vacancy", "charge": 0}, "method": {"name": "r²SCAN supercell, relaxed in a fixed cell", "program": "dft", "known_error": "In 25 pure metals the vacancy's energy was 0.3 eV from the measured one on average and up to 1.1 eV off; no alloy or metallic compound was checked, and of magnetic compounds only two oxides, whose O vacancies were 0.3 and 0.9 eV too high."}, "notes": ["It is in a supercell of 56 atoms that repeats every 10.3 Å.", "In the compound the chemical potential of Sc is at most its element's, and wherever it is lower, the vacancy costs less by as much.", "The values leave out spin–orbit coupling."], "structure": {"cell": {"a": 6.378, "b": 8.686, "c": 4.051}, "sites": [["Sc", "4g", 0.1087, 0.3305, 0], ["Pt", "2a", 0, 0, 0], ["Pt", "4h", 0.1911, 0.588, 0.5], ["Si", "4h", 0.0744, 0.8508, 0.5]], "relaxed_in": "r²SCAN", "starting_structure": "a measured one from the Crystallography Open Database"}, "values": {"formation_energy_with_its_atom_put_in_its_element_eV": 3.82, "the_same_with_no_atom_moved_eV": 4.41, "element_as": "hcp Sc (space group P6_3/mmc, ferromagnetic in r²SCAN, unlike the real metal; the moments lower that metal by about 40 meV per Sc atom)", "change_of_net_moment_muB": 0.0}, "ground_state": {"method": "r²SCAN", "program": "dft", "energy_above_hull_meV_per_atom": 0, "magnetic_order": "none"}, "notes_on_the_results": {"notes": ["Relaxing moves the nearest atoms: 4 Si by 0.13 Å inwards on average; 8 Pt by 0.06 Å outwards on average; 1 Sc by 0.33 Å inwards.", "A learned potential (PET-OMat) gave DFT its first guess, and found no other low minimum by pushing the atoms around this vacancy. From the undistorted crystal, DFT reached the same energy."]}, "run_times": {"this_property": ["The learned potential PET-OMat, relaxations of a supercell with a vacancy (55 atoms, 1 defect position): 29 s on 16 vCPUs (AMD EPYC).", "r²SCAN relaxation in a fixed cell, 3 runs (3×3×3 k-mesh): from 46 s (56 atoms, 4 steps) to 76 s (55 atoms, 6 steps) on 16 vCPUs (AMD EPYC), summing to 3.0 min.", "r²SCAN single point, 6 runs (55 atoms): from 33 s (3×3×3 k-mesh) to 2.2 min (192 k-points) on 16 vCPUs (AMD EPYC), summing to 8.0 min.", "r²SCAN single point, 2 runs (14 atoms): 10 s (108 k-points) and 40 s (768 k-points) on 4 vCPUs.", "Together these used 3.1 vCPU-hours.", "Its runs, timed or not, include those on the perfect crystal, but not any shared ones behind its element's energy."]}}